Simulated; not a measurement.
{"formula": "Sc", "space_group": "P6_3/mmc", "property": "relaxed structure and ground state", "method": {"name": "B3LYP", "program": "dft", "in_general": "The crystal is relaxed with density functional theory in a plane-wave PAW code, using B3LYP, a hybrid functional that was fitted to molecules, with a fifth of exact exchange, with spin. DFT starts from a learned potential's guess (PET-MAD or PET-OMat) where that lies near the starting structure, and from the starting structure too where the guess goes far. A few collinear magnetic orders are tried wherever a moment survives, and the relaxation keeps the starting symmetry unless such an order lowers it. All this is at 0 K, for perfectly ordered crystals, without zero-point energy, spin–orbit coupling, a Hubbard U or long-range dispersion forces. Here r²SCAN relaxes each crystal first and searches its magnetic orders. B3LYP then relaxes it again on a coarser k-mesh, and its energy is corrected to the usual mesh by the change that r²SCAN shows between the two. In HSE06, where we tested it, that leaves an error of about 2 meV per atom in an insulator, and up to 20 in a metal. Where both functionals give a crystal no moments and a gap of over 0.15 eV, and r²SCAN shows that the coarser mesh displaces its structure, that is corrected in the same way.", "caveats": ["In a magnetic alloy or element, B3LYP has several states of the d orbitals, and one of lower symmetry may lie below this one. In our tests in HSE06 one did in four of eight such metals, by 0.04 to 0.21 eV per atom. Opposed spins can themselves lower the symmetry and reach such a state, so the difference between the two orders may be off by as much."]}, "notes": ["In a magnetic alloy or element, B3LYP has several states of the d orbitals, and one of lower symmetry may lie below this one. In our tests in HSE06 one did in four of eight such metals, by 0.04 to 0.21 eV per atom. Opposed spins can themselves lower the symmetry and reach such a state, so the difference between the two orders may be off by as much.", "B3LYP began from r²SCAN's result, and ran on a coarser k-mesh. Its energy is corrected to the usual mesh by the change that r²SCAN shows between the two, which in a metal leaves it uncertain by 5 to 20 meV per atom."], "values": {"volume_Å3_per_atom": 25.11, "density_g_per_cm3": 2.97, "formation_energy_eV_per_atom": 0.0, "band_gap_eV": 0.0, "magnetic_order": "ferromagnetic", "net_spin_moment_μB_per_formula_unit": 0.71, "largest_atomic_spin_moment_μB": 0.47}, "structure": {"cell": {"a": 3.298, "c": 5.332}, "sites": [["Sc", "2c", "1/3", "2/3", 0.25]], "relaxed_in": "B3LYP", "starting_structure": "a measured one from the Crystallography Open Database", "before_relaxation": {"space_group": "P6_3/mmc", "cell": {"a": 3.309, "c": 5.268}, "sites": [["Sc", "2c", "1/3", "2/3", 0.25]]}}, "measured": ["Measured at an unlisted temperature: a = 3.309 Å and c = 5.268 Å (Saw et al., Physical Review B, 1983; COD 9011704). The relaxed volume is 0.5% larger."], "notes_on_the_results": {"notes": ["Relaxed Sc: space group P6_3/mmc, 2 atoms in the primitive cell, 25.11 Å³ per atom, 2.97 g/cm³", "Neighbours: Sc has 12 Sc (6 at 3.28 and 6 at 3.30 Å) [anticuboctahedron].", "Formation energy: 0.000 eV per atom, from hcp Sc (space group P6_3/mmc, ferromagnetic in the lowest state that our search found in B3LYP, unlike the real metal).", "Magnetism: ferromagnetic, with a net moment of 0.71 μB per formula unit (μ₀M = 0.329 T). The moments within atomic spheres, whose radii are about 0.4 of each atom's shortest bond and so grow with it, are Sc 0.47 μB. r²SCAN searched the magnetic orders from eight collinear starts, and its best with opposed spins was then relaxed in B3LYP too. In B3LYP that lies 11.6 meV per Sc above parallel spins, give or take 20 on these k-meshes, which is too little to rank them. In r²SCAN itself, the best order with opposed spins lies 13.5 meV per Sc above parallel spins.", "r²SCAN had relaxed the crystal to 24.95 Å³ per atom.", "Band gap (B3LYP): none, so it is a metal."]}, "run_times": {"this_calculation": ["r²SCAN single point, 12 runs: from 2 s (2 atoms, 245 k-points, spin-polarised) to 22 s (4 atoms, 784 k-points, spin-polarised, light settings) on 4 vCPUs, summing to 2.0 min.", "r²SCAN single point, 3 runs (spin-polarised): from 18 s (4 atoms, 784 k-points, light settings) to 37 s (8 atoms, 384 k-points, light settings) on 16 vCPUs, summing to 90 s.", "r²SCAN relaxation (2 atoms, 2,250 k-points, spin-polarised, 4 steps): 19 s on 4 vCPUs (AMD EPYC).", "r²SCAN relaxation, 4 runs (spin-polarised): from 12 s (4 atoms, 484 k-points, 4 steps) to 18 s (4 atoms, 2,800 k-points, 3 steps) on 16 vCPUs, summing to 60 s.", "B3LYP single point, 3 runs (spin-polarised): from 1.9 min (2 atoms, 1,152 k-points) to 9.3 min (4 atoms, 576 k-points) on 16 vCPUs, summing to 14 min.", "B3LYP relaxation, 2 runs (spin-polarised): 6.9 min (2 atoms, 1,152 k-points, 6 steps) and 8.6 min (4 atoms, 576 k-points, 4 steps) on 16 vCPUs.", "Together these used 8.7 vCPU-hours."]}}